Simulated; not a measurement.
{"formula": "CaMgF4", "space_group": "Cmc2_1", "property": "spin–orbit splittings at the band edges", "method": {"name": "r²SCAN with spin–orbit coupling", "program": "dft", "known_error": "In our tests on 11 semiconductors with no atom heavier than tellurium, r²SCAN's split-off energies were typically 5% under the measured ones (in Carrier and Wei, arXiv:cond-mat/0403409), while its gaps are usually too narrow, and its spin splittings have had only one test against measurement (Sakano et al., arXiv:1205.3005)."}, "notes": ["The bands, and so the gap, were made self-consistent with spin–orbit coupling, with no atom moved.", "Coordinates of k are in the reciprocal axes of the conventional cell.", "The remaining notes are on the crystal's structure and ground state.", "The gap of a halide in r²SCAN is typically 25 to 35% too narrow, by our tests."], "caution": "The crystal's structure or ground state is in some doubt; see the notes after the results.", "values": {"r²SCAN_gap_without_the_coupling_eV": 7.65, "r²SCAN_gap_with_the_coupling_eV": 7.65, "valence_top_at": "near k = (0.5, 0.5, 0.25)", "conduction_bottom_at": "Γ", "valence_spin_splitting_meV": 5, "conduction_spin_splitting_meV": 0, "conduction_spin_splitting_coefficient_α_eV_Å": "under 0.05"}, "structure": {"cell": {"a": 3.823, "b": 14.432, "c": 5.364}, "sites": [["Ca", "4a", 0, 0.1698, 0], ["Mg", "4a", 0, 0.4156, 0.0614], ["F", "4a", 0, 0.0952, 0.594], ["F", "4a", 0, 0.2946, 0.2629], ["F", "4a", 0, 0.3354, 0.7653], ["F", "4a", 0, 0.4637, 0.4089]], "relaxed_in": "r²SCAN", "starting_structure": "a calculated one from the Alexandria database"}, "ground_state": {"method": "r²SCAN", "program": "dft", "energy_above_hull_meV_per_atom": 63, "magnetic_order": "none"}, "notes_on_the_results": {"notes": ["Without the coupling, neither edge is a threefold level that lies clear of the other bands, so no split-off energy is given.", "Spins at the valence edge: the band's two branches lie 4.7 meV apart. The edge is a valley away from the k-points at which time reversal makes them meet, so it has no linear coefficient.", "Spins at the conduction edge: the band's two branches lie within 1 meV of each other. Near Γ they have no splitting that is linear in k, or one with a coefficient under 0.05 eV Å.", "The remaining notes are on the crystal's structure and ground state.", "The crystal's relaxation began in space group Cm with 12 atoms in the primitive cell, and ended within 0.03 Å of the higher symmetry of space group Cmc2_1.", "Another structure of this formula, one from Alexandria in space group C2/c, lies 26 meV per atom below the crystal."]}, "run_times": {"this_property": ["r²SCAN+SOC single point with band energies (12 atoms, 72 k-points, with a search for the band edges over many further k-points): 23 s on 16 vCPUs (AMD EPYC)."]}}